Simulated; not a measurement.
{"formula": "Ga5P3Se3", "space_group": "Pmm2", "property": "point defect", "of": {"defect": "Si on Ga's site", "site": ["Ga", "1a", 0, 0, 0]}, "method": {"name": "r²SCAN supercell at one k-point, searched from several starting structures in PBEsol, corrected for its size, and set against HSE06's band edges", "program": "VASP 6.6.1, with our DFT code for the band edges and the permittivity, and pydefect 0.10.1 for the correction"}, "caution": "Some of these results are doubtful; see the notes after them.", "values": {"host_band_gap_eV": 1.59, "stable_charges": [1, -1], "further_charges_may_be_stable": true, "transition_levels": [{"charges": "+1/-1", "above_valence_band_eV": 1.51, "below_conduction_band_eV": 0.08}], "formation_energy_with_fermi_level_at_valence_band_top_eV": {"+1": 0.01, "-1": 3.03}, "formation_energy_with_fermi_level_in_mid_gap_eV": 0.8, "growth_for_these_energies": {"favours_the_defect": "most", "chemical_potentials_from_elements_at_0_K_eV": {"Si": -0.09, "Ga": -0.66}, "in_equilibrium_with": ["the phases into which the crystal would decompose, in its place", "solid Ga₂Se₃ from the Materials Project", "solid Ga₇Se₁₀ (structure by analogy)", "solid SiSe₂ from the Materials Project"]}}, "structure": {"cell": {"a": 3.86, "b": 11.578, "c": 5.509}, "sites": [["Ga", "1a", 0, 0, 0], ["Ga", "2g", 0, 0.3365, 0.0084], ["Ga", "2h", 0.5, 0.1632, 0.4969], ["P", "1c", 0.5, 0, 0.7516], ["P", "2g", 0, 0.1667, 0.2493], ["Se", "1b", 0, 0.5, 0.2591], ["Se", "2h", 0.5, 0.3412, 0.7306]], "relaxed_in": "r²SCAN", "starting_structure": "a calculated one, made by putting other elements into a structure from the Materials Project or the Crystallography Open Database and relaxing it with the learned potential PET-OMat"}, "ground_state": {"method": "r²SCAN", "program": "our DFT code", "energy_above_hull_meV_per_atom": 6, "magnetic_order": "none"}, "notes_on_the_results": {"notes": ["Charges from +1 to −1 were calculated, in a supercell of 55 atoms whose images lie 9.5 Å apart. There, at one mean-value k-point, away from Γ, VASP relaxed 13 defect structures with PBEsol, and then, with r²SCAN, the best at each charge that the defect held. A relaxation stops, often at its first step in the second functional, once it is predicted to gain under 4 meV more in the first or 8 meV in the second, and that gain is counted. One that runs out of steps may have up to 50 meV left. The size correction (after Kumagai and Oba) uses a static permittivity of 10.4 to 11.9 by axis. Of three sites it is on the one that is lowest at a charge of +1, by 0.01 and 0.03 eV in PBEsol. Its other charges were started only there, and on another site its levels may differ.", "Aligned by the mean electrostatic potential, HSE06's valence-band top lies 0.30 eV below r²SCAN's, and its conduction-band bottom 0.23 eV above r²SCAN's, whose gap is 1.06 eV with the supercell's settings. Unless it is said below, a deep level stays put while those edges move, so its depth changes by that edge's shift.", "The level (+1/−1) takes more than one electron at once, but there the charge 0 lies 0.06 eV higher by a hydrogen-like estimate, so near that a negative U isn't shown.", "At a charge of +1, it has 4 P at 2.28 Å, where Ga had 4 P at 2.37 Å. At a charge of −1, it has 3 P at 2.29 Å, where Ga had 4 P at 2.37 Å (of which 1 P is now 3.42 Å away), and lies 1.2 Å off the site.", "These energies put the crystal 6 meV per atom above its competing phases of other formulas, which is within the functional's error, so it is taken as level with them, which narrows the chemical potentials' range or fixes them.", "The level (+1/−1) lies so near the conduction-band bottom that the charge −1 may not be stable. Only the nearest neighbours are listed, so longer bonds may be left out.", "The remaining notes are on the crystal's structure and ground state.", "At its size, the gap in r²SCAN is typically 20 to 40% too narrow, by our tests, and can be under half the real one."], "on_the_method": {"known_error": "Twenty donors' levels were 0.15 eV from measured ones on average, but the seven deeper than 0.1 eV were 0.4 off and the worst 1.4; formation energies were 0.5 eV off for Schottky and Frenkel pairs, nearly all in halides, and a like calculation of neutral oxygen vacancies was 0.8 eV off."}}, "run_times": {"this_property": ["Our DFT code, r²SCAN single point (11 atoms, 32 k-points): 10 s on 4 vCPUs (AMD EPYC).", "Our DFT code, HSE06 single point with band energies (11 atoms, 64 k-points, bands at 4 k-points): 1.8 min on 16 vCPUs (AMD EPYC).", "Our DFT code, r²SCAN single point with band energies (11 atoms, 72 k-points, bands at 4 k-points): 13 s on 4 vCPUs (AMD EPYC).", "Our DFT code, r²SCAN DFPT Γ-point phonons, permittivity and Born charges with their ground state (11 atoms, 100 k-points, 384-point k-mesh for the density and further k-points of its own for the field's response): 87 s on 16 vCPUs (AMD EPYC).", "pydefect, finite-size charge corrections, 12 runs: 2 to 3 s each on 4 vCPUs (AMD EPYC), summing to 25 s.", "Its runs, timed or not, include those on the perfect crystal, and any on an element, but not those behind its hull of competing phases."]}}